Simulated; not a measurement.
{"material": "amorphous SiO₂/largely crystalline HfO₂ with an oxide layer of W, at 3.6×10¹⁴ cations/cm²", "family": "thinner and thicker dipole layers between amorphous silica and largely crystalline hafnia", "design": {"dopant": "W", "codopant": null, "share": 50, "cations": 4}, "added_cations_1e14_per_cm2": {"W": 3.63}, "method": "Learned potentials made this structure. NEP89 quenched the two films, and PET-MAD relaxed them, and then, with every mass set to 25 u, melted the middle of the stack at 5000 K, held it at 3200 K for 4.5 ps, cooled it to 1400 K in 9 ps and then to 100 K, and relaxed it. r²SCAN at 500 eV (PAW, Γ point, dipole correction) then relaxed it for up to 12 steps, towards 0.12 eV/Å. Atoms tagged 0 stayed where the potentials put them, and those tagged 2 moved as one body. The undoped stacks' and crystalline oxides' values were calculated beforehand in the DFT code, with the same PAW files. A threshold shift is the vacuum step of a blank, which is the same stack with a layer of HfO₂, less this stack's. The blank's layer has as many cations as this one. What HSE06 adds to the blank is taken from a blank with eight. No cell was tested for whether bonds still join the silica to the hafnia.", "check_against_measurements": "At this dose the method failed its check. With La, Al and Y, mean shifts from the blank were 0.165 V off, where predicting no shift gives 0.166, though the three came out in the measured order. From the stack with no layer, which wasn't the check's zero, they were 0.05 V off. The measured values were interpolated or scaled from other doses, and the other elements and quantities are unchecked at this one. No measured shift was compared for W.", "limits": "There is no silicon channel, gate metal or fixed charge, and the layer was put at the interface by hand. The potentials have no explicit long-range electrostatics. PET-MAD's energies favour large dipoles more than r²SCAN's do, so it probably exaggerates differences between layers. The slab's free faces can set its gap. The melt's height is fixed by an assumed volume for each oxide, which the added thickness mostly repeats.", "note": "This is one small glass. Its step scatters from glass to glass by 0.6 to 1.2 V, depending on the layer, so only the mean of many is a prediction. A state's shares are as the DFT code divides it among the atoms, and another division would give other shares.", "zero_of_the_shifts": "The blank only adds HfO₂ to HfO₂, which should shift nothing, yet its vacuum step lies 0.21 ± 0.05 V from that of the stack with no layer, for an unknown cause. So the zero of these shifts is unsure by about that much, and those from the blank were mostly more negative than the measured ones. This layer's mean shift is negative from the blank and positive from the stack with no layer, so the calculation doesn't show which way it moves a threshold.", "threshold_shift_of_all_cells_V": {"mean": -0.189, "standard_error": 0.075, "cells": 126, "mean_from_the_stack_with_no_layer": 0.023}, "r2SCAN": {"vacuum_step_hafnia_less_silica_eV": -1.322, "slab_gap_eV": 3.124, "highest_filled_state_shares": {"O": 0.95, "Si": 0.0, "Hf": 0.05, "W": 0.0}, "lowest_empty_state_shares": {"O": 0.4, "Si": 0.02, "Hf": 0.03, "W": 0.55}, "threshold_shift_V": -0.465, "largest_force_left_eV_per_angstrom": 0.108, "dopants": {"W": {"effective_coordination_number": 4.24, "oxygen_bond_angstrom": 1.8, "share_of_its_oxygens_on_Si": 0.19, "share_of_its_oxygens_on_Hf": 0.56}}, "Si_O_Si_bridges": 43, "oxygens_on_one_Si": 10, "O_O_bonds": 0}, "structure_from_the_learned_potentials": {"cell_angstrom": [10.5, 10.5, 29.0], "elements": "O O O O O Si Si O Si Si Si Si O O O O O O Si O O O Si O Si Si O Si Si O O O O O O Si O O O O Si O O O O Si Si Si O O O Si Si Si O O O O O O O Si O O O Si O O Si Si O O Hf O O O Hf Hf O O O O Hf O O Hf O O Hf O Hf O O O Hf O O O O O Hf Hf O O O O O O O Hf O O O O O O O Hf Hf Hf Hf O O O O O Hf O O Hf Hf O O Hf Hf O O Hf Hf O Hf Hf O O W O W O O O O O W O O W O O O O", "tags": "0001110111010010110000111011001110100011000101001010110000100111100011111221121121211121112222111222211222222112111211222111222222121121121112211111111111111111", "positions_angstrom": [[0.65, 7.372, 8.864], [7.923, 1.244, 9.092], [8.606, 9.774, 6.079], [1.996, 2.857, 13.517], [3.298, 10.046, 10.941], [8.077, 6.699, 10.145], [7.054, 9.508, 6.522], [6.944, 6.613, 11.294], [8.181, 2.797, 9.447], [5.62, 5.892, 11.836], [3.577, 5.791, 7.454], [5.735, 10.131, 14.482], [9.646, 9.429, 8.387], [1.666, 3.479, 5.527], [8.953, 8.031, 10.367], [0.365, 2.667, 7.626], [0.457, 4.578, 11.962], [2.267, 6.263, 11.424], [6.63, 6.561, 7.257], [2.725, 1.775, 7.149], [2.504, 6.864, 6.855], [7.392, 6.573, 8.702], [2.589, 2.468, 12.043], [1.528, 1.352, 11.51], [7.068, 3.435, 12.165], [6.426, 0.661, 8.83], [5.642, 0.467, 10.262], [9.58, 4.307, 11.222], [10.016, 9.482, 6.819], [9.395, 3.806, 5.755], [9.575, 2.987, 10.272], [9.153, 5.507, 10.238], [5.304, 10.113, 12.875], [0.58, 0.2, 6.636], [7.073, 2.169, 13.122], [1.262, 1.297, 7.639], [8.175, 3.65, 8.068], [7.003, 2.709, 5.828], [6.998, 3.218, 10.524], [4.663, 5.605, 10.596], [0.353, 3.848, 6.479], [1.536, 0.612, 9.067], [5.041, 6.431, 7.546], [4.065, 1.768, 12.07], [3.737, 4.37, 6.709], [1.156, 5.914, 12.557], [5.783, 1.675, 6.138], [3.136, 2.977, 6.144], [0.034, 7.113, 12.658], [4.432, 2.27, 5.41], [7.195, 0.168, 14.835], [7.929, 3.869, 6.481], [3.101, 5.228, 10.471], [1.787, 0.063, 10.56], [6.676, 9.743, 8.095], [6.801, 7.912, 6.352], [5.627, 1.62, 7.772], [6.175, 0.134, 5.696], [4.756, 6.855, 12.863], [0.434, 5.36, 7.096], [0.163, 8.031, 6.402], [10.274, 8.551, 9.596], [0.704, 9.354, 10.668], [5.909, 4.497, 12.586], [4.603, 0.284, 15.43], [0.928, 6.899, 7.308], [2.892, 5.455, 8.886], [7.207, 5.324, 6.37], [4.631, 0.326, 11.549], [0.998, 2.085, 14.595], [2.791, 3.726, 11.019], [1.658, 5.678, 14.048], [1.703, 0.086, 19.466], [1.582, 0.189, 21.577], [10.327, 8.294, 23.587], [1.509, 5.982, 17.402], [8.227, 1.83, 14.769], [3.33, 1.606, 22.06], [3.277, 1.414, 19.973], [0.116, 1.321, 19.663], [6.831, 0.236, 23.531], [0.444, 9.079, 18.867], [10.328, 6.854, 22.063], [8.904, 6.328, 15.09], [3.743, 6.11, 15.63], [8.53, 5.249, 19.505], [5.078, 7.969, 21.773], [3.284, 6.711, 19.947], [1.693, 5.497, 19.308], [3.3, 8.589, 14.69], [5.079, 9.442, 23.162], [8.59, 5.44, 21.577], [3.329, 0.237, 23.533], [8.576, 7.966, 21.775], [6.957, 7.803, 18.131], [6.608, 4.3, 19.448], [6.275, 9.488, 18.648], [6.825, 8.295, 23.59], [5.079, 2.72, 21.77], [6.83, 5.485, 23.532], [5.079, 4.192, 23.16], [2.902, 10.211, 16.256], [1.275, 3.603, 18.592], [10.332, 5.486, 23.537], [3.329, 5.487, 23.535], [3.33, 8.296, 23.587], [8.59, 0.189, 21.577], [1.581, 5.439, 21.578], [10.331, 0.234, 23.535], [10.361, 2.28, 17.882], [8.339, 2.08, 16.885], [8.579, 2.718, 21.775], [6.746, 1.444, 19.916], [8.991, 3.443, 18.889], [3.309, 3.551, 16.383], [1.578, 7.967, 21.776], [5.387, 6.717, 17.786], [1.995, 4.893, 15.865], [3.328, 6.857, 22.062], [6.827, 6.856, 22.063], [1.579, 9.442, 23.162], [1.791, 0.772, 15.062], [8.784, 8.249, 17.359], [3.606, 4.326, 19.213], [5.084, 0.193, 21.576], [10.331, 3.045, 23.584], [8.58, 9.441, 23.162], [6.827, 3.046, 23.586], [1.582, 2.717, 21.773], [1.582, 4.191, 23.162], [6.991, 2.64, 18.332], [3.331, 3.045, 23.586], [7.004, 6.82, 19.892], [5.065, 0.3, 19.407], [6.828, 1.608, 22.061], [10.314, 6.188, 19.819], [6.268, 3.987, 16.821], [8.582, 4.191, 23.161], [3.219, 2.719, 18.116], [1.86, 1.201, 17.669], [5.022, 5.672, 19.437], [10.33, 1.604, 22.06], [5.08, 5.442, 21.576], [5.826, 8.55, 15.12], [7.336, 5.12, 15.954], [10.033, 1.66, 14.05], [10.356, 9.121, 17.135], [8.068, 5.83, 17.544], [6.225, 6.082, 14.99], [1.511, 8.72, 16.524], [3.432, 9.887, 18.359], [7.933, 8.243, 13.258], [9.34, 7.654, 14.002], [10.061, 0.337, 17.002], [5.08, 1.81, 18.024], [4.518, 7.318, 14.618], [8.157, 3.902, 14.979], [0.676, 3.157, 15.846], [9.931, 8.937, 15.088], [8.483, 4.212, 12.388]]}, "structure_after_r2SCAN": {"cell_angstrom": [10.5, 10.5, 29.0], "elements": "O O O O O Si Si O Si Si Si Si O O O O O O Si O O O Si O Si Si O Si Si O O O O O O Si O O O O Si O O O O Si Si Si O O O Si Si Si O O O O O O O Si O O O Si O O Si Si O O Hf O O O Hf Hf O O O O Hf O O Hf O O Hf O Hf O O O Hf O O O O O Hf Hf O O O O O O O Hf O O O O O O O Hf Hf Hf Hf O O O O O Hf O O Hf Hf O O Hf Hf O O Hf Hf O Hf Hf O O W O W O O O O O W O O W O O O O", "tags": "0001110111010010110000111011001110100011000101001010110000100111100011111221121121211121112222111222211222222112111211222111222222121121121112211111111111111111", "positions_angstrom": [[0.65, 7.372, 8.864], [7.923, 1.244, 9.092], [8.606, 9.774, 6.079], [2.147, 2.992, 13.419], [3.341, 10.042, 10.954], [8.151, 6.701, 10.099], [7.054, 9.508, 6.522], [7.079, 6.589, 11.297], [8.196, 2.789, 9.43], [5.713, 5.911, 11.756], [3.577, 5.791, 7.454], [5.998, 10.158, 14.392], [9.646, 9.429, 8.387], [1.666, 3.479, 5.527], [8.988, 8.045, 10.344], [0.365, 2.667, 7.626], [0.541, 4.612, 11.832], [2.426, 6.264, 11.403], [6.63, 6.561, 7.257], [2.725, 1.775, 7.149], [2.504, 6.864, 6.855], [7.392, 6.573, 8.702], [2.729, 2.495, 11.979], [1.63, 1.397, 11.484], [7.128, 3.48, 12.114], [6.426, 0.661, 8.83], [5.664, 0.457, 10.244], [9.648, 4.329, 11.121], [10.016, 9.482, 6.819], [9.395, 3.806, 5.755], [9.602, 2.974, 10.231], [9.24, 5.516, 10.118], [5.472, 10.098, 12.812], [0.58, 0.2, 6.636], [7.18, 2.241, 13.102], [1.262, 1.297, 7.639], [8.175, 3.65, 8.068], [7.003, 2.709, 5.828], [7.016, 3.228, 10.491], [4.784, 5.63, 10.493], [0.353, 3.848, 6.479], [1.536, 0.612, 9.067], [5.041, 6.431, 7.546], [4.169, 1.748, 12.074], [3.737, 4.37, 6.709], [1.223, 5.954, 12.433], [5.783, 1.675, 6.138], [3.136, 2.977, 6.144], [0.134, 7.181, 12.413], [4.432, 2.27, 5.41], [7.471, 0.186, 14.71], [7.929, 3.869, 6.481], [3.224, 5.232, 10.433], [1.837, 0.079, 10.559], [6.676, 9.743, 8.095], [6.801, 7.912, 6.352], [5.627, 1.62, 7.772], [6.175, 0.134, 5.696], [4.881, 6.952, 12.723], [0.434, 5.36, 7.096], [0.163, 8.031, 6.402], [10.309, 8.575, 9.592], [0.74, 9.38, 10.666], [5.942, 4.514, 12.527], [4.898, 0.376, 15.326], [0.928, 6.899, 7.308], [2.892, 5.455, 8.886], [7.207, 5.324, 6.37], [4.696, 0.302, 11.544], [1.193, 2.119, 14.447], [2.955, 3.719, 10.941], [1.626, 5.772, 13.958], [2.023, 0.177, 19.221], [1.921, 0.304, 21.296], [10.665, 8.409, 23.306], [1.76, 6.073, 17.167], [8.452, 1.878, 14.633], [3.668, 1.721, 21.779], [3.599, 1.521, 19.703], [0.432, 1.429, 19.439], [7.17, 0.351, 23.25], [0.695, 9.221, 18.632], [10.666, 6.969, 21.782], [8.999, 6.529, 14.809], [3.909, 6.127, 15.39], [8.854, 5.42, 19.223], [5.417, 8.084, 21.492], [3.615, 6.825, 19.667], [2.025, 5.593, 19.054], [3.601, 8.68, 14.568], [5.418, 9.557, 22.88], [8.928, 5.555, 21.296], [3.667, 0.351, 23.252], [8.914, 8.081, 21.494], [7.218, 7.943, 17.774], [6.939, 4.446, 19.223], [6.548, 9.612, 18.32], [7.164, 8.41, 23.308], [5.417, 2.835, 21.488], [7.169, 5.6, 23.251], [5.418, 4.306, 22.879], [3.172, 10.291, 16.063], [1.603, 3.694, 18.36], [10.67, 5.6, 23.256], [3.668, 5.602, 23.254], [3.668, 8.411, 23.306], [8.928, 0.304, 21.296], [1.92, 5.554, 21.296], [10.67, 0.349, 23.254], [10.648, 2.383, 17.682], [8.58, 2.152, 16.699], [8.918, 2.832, 21.494], [7.071, 1.538, 19.654], [9.303, 3.609, 18.619], [3.542, 3.583, 16.096], [1.917, 8.082, 21.495], [5.666, 6.812, 17.466], [2.186, 4.924, 15.663], [3.666, 6.972, 21.781], [7.165, 6.971, 21.782], [1.918, 9.556, 22.881], [2.052, 0.826, 14.839], [9.073, 8.35, 17.083], [3.952, 4.452, 18.901], [5.422, 0.308, 21.295], [10.669, 3.16, 23.303], [8.918, 9.555, 22.881], [7.166, 3.161, 23.305], [1.92, 2.832, 21.492], [1.92, 4.306, 22.881], [7.277, 2.784, 18.118], [3.67, 3.16, 23.305], [7.312, 6.99, 19.571], [5.383, 0.418, 19.145], [7.167, 1.722, 21.78], [10.65, 6.315, 19.556], [6.517, 4.088, 16.595], [8.921, 4.306, 22.88], [3.531, 2.822, 17.85], [2.17, 1.284, 17.439], [5.349, 5.804, 19.153], [10.669, 1.719, 21.779], [5.419, 5.557, 21.294], [6.1, 8.592, 15.061], [7.582, 5.21, 15.71], [10.239, 1.695, 13.882], [10.635, 9.242, 16.897], [8.338, 5.939, 17.258], [6.411, 6.119, 14.73], [1.774, 8.801, 16.297], [3.712, 9.954, 18.148], [8.137, 8.531, 13.015], [9.509, 7.85, 13.752], [10.338, 0.464, 16.753], [5.393, 1.926, 17.785], [4.771, 7.363, 14.497], [8.5, 3.993, 14.83], [0.87, 3.17, 15.709], [10.217, 9.082, 14.827], [8.54, 4.276, 12.28]]}, "run_times": ["melt and quench of 2 cells with the learned potential PET-MAD, 64 runs (160 atoms): 2,167 to 4,503 s each on 4 vCPUs (AMD EPYC, Intel Xeon).", "r²SCAN relaxation, 128 runs (160 atoms): 120 to 863 s each on 16 vCPUs (AMD EPYC, Intel Xeon).", "HSE06 single point, 4 runs (160 atoms): 440 to 1,287 s each on 16 vCPUs (AMD EPYC, Intel Xeon)."]}